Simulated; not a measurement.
{"formula": "Sc2Mg3Ag4", "space_group": "P-3m1", "property": "plasma frequency and Fermi velocity", "method": {"name": "r²SCAN", "program": "The DFT code and BoltzTraP2 26.3.1", "known_error": "In our tests on 28 metals, its plasma frequencies missed the measured ones by 13% in the median and were mostly too high, most of all in the magnets Fe and FeSn, at 1.7 and 2.6 times the measured."}, "notes": ["BoltzTraP2 interpolated the bands from 2684 irreducible k-points. The sums over the Fermi surface are at 300 K, without spin–orbit coupling. The plasma frequency is Drude's, unscreened. All electrons are taken to have one mean free path λ, which isn't calculated. Correlations that make electrons heavier are left out."], "structure": {"cell": {"a": 4.749, "c": 8.908}, "sites": [["Sc", "2d", "1/3", "2/3", 0.2134], ["Mg", "1a", 0, 0, 0], ["Mg", "2d", "1/3", "2/3", 0.5757], ["Ag", "2c", 0, 0, 0.342], ["Ag", "2d", "1/3", "2/3", 0.8935]], "relaxed_in": "r²SCAN", "starting_structure": "a calculated one from the Alexandria database"}, "values": {"plasma_frequency_eV": 4.34, "rms_fermi_velocity_1e5_m_per_s": 4.9, "resistivity_times_mean_free_path_1e-16_ohm_m2": 13.9, "lowest_plasma_frequency_eV": 4.19, "highest_plasma_frequency_eV": 4.42, "resistivity_times_mean_free_path_along_best_axis_1e-16_ohm_m2": 13.7, "resistivity_times_mean_free_path_along_worst_axis_1e-16_ohm_m2": 14.5}, "ground_state": {"method": "r²SCAN", "program": "dft", "energy_above_hull_meV_per_atom": 30, "magnetic_order": "none"}, "notes_on_the_results": {"notes": ["The plasma frequency is 4.42 eV in the ab plane and 4.19 along c, with a root mean square of 4.34. On their own k-mesh, these sums have 0.58 states per eV and atom at the Fermi level.", "The resistivity times λ is 13.7 × 10⁻¹⁶ Ω m² in the ab plane and 14.5 along c, with a harmonic mean of 13.9."]}, "run_times": {"this_property": ["r²SCAN single point with band energies (9 atoms, 375 k-points, bands at 69 k-points): 21 s on 4 vCPUs (AMD EPYC).", "r²SCAN single point with band energies, 10 runs (9 atoms, 375 k-points): from 9 s (bands at 161 k-points) to 25 s (bands at 894 k-points) on 16 vCPUs (AMD EPYC), summing to 2.7 min.", "BoltzTraP2, band interpolation and Boltzmann transport, 5 runs (9 atoms, 6 bands): from 5 s (69 irreducible k-points) to 51 s (2,684 irreducible k-points) on 4 vCPUs (AMD EPYC), summing to 77 s.", "Together these used 49 vCPU-minutes."]}}